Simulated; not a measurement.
{"formula": "AgGaTe2", "space_group": "P-4m2", "property": "orbital make-up of the electronic states", "method": {"name": "r²SCAN+rVV10, with Löwdin's projections of the states", "program": "our DFT code", "known_error": "In our tests on 61 crystals, our DFT code and VASP agreed within 0.05 eV on a centre and 1 point on a share nine times in ten, but another choice of orbitals often changes a share by 10 to 60% of itself, and typically moves a centre by 0.1 eV, or by 0.3 for an early metal's d and 0.7 for a metal's p."}, "notes": ["Our DFT code projects the states on free atoms' orbitals, made orthogonal by Löwdin's method, and our own script averages over energy, so counts and shares are approximate.", "A shell's centre is the mean energy of the middle 80% of its filled states, over all its element's atoms, and its marks are the means around their 10% and 90% points. Its count includes its share of the bonds, so a formally empty shell has one too.", "Energies are from the valence-band top, and states are counted down to −12 eV, or −17 for Ga 4s, Ga 4p, Te 5s and Te 5p. A shell may have gaps between its marks, so its centre is a mean and needn't be a level. Weight in a distant band can pull a mark far out, and the centre too.", "The shares of the highest filled and the lowest empty state are means over any states that are degenerate with them. Those within 0.3 eV can differ, since a flatter band nearby can outweigh that state.", "The rest of the states lies in shells that aren't named, such as most elements' outer s, or in no orbital, as between the atoms. Most metals' empty p shells aren't projected on, so their neighbours' counts and shares take in part of that weight.", "These states are calculated without spin–orbit coupling, which would split Te 5p, and could mix or swap the make-up of the band edges.", "The remaining notes are on the crystal's structure and ground state.", "r²SCAN+rVV10 puts Cu's and Ag's filled d levels too high, so such a compound's gap is typically 0.6 to 1.1 eV too narrow, and can close."], "caution": "Some of these results are doubtful; see the notes after them.", "values": {"filled_shells": {"Ag 4d": {"electrons_per_atom": 9.9, "centre_eV": -4.2, "lower_mark_eV": -4.8, "upper_mark_eV": -2.4}, "Ga 4s": {"electrons_per_atom": 1.2, "centre_eV": -7.45, "lower_mark_eV": -12.3, "upper_mark_eV": -4.5}, "Ga 4p": {"electrons_per_atom": 1.8, "centre_eV": null, "lower_mark_eV": null, "upper_mark_eV": -2.1}, "Te 5s": {"electrons_per_atom": 1.7, "centre_eV": -11.65, "lower_mark_eV": -12.4, "upper_mark_eV": -7.8}, "Te 5p": {"electrons_per_atom": 4.4, "centre_eV": -3.01, "lower_mark_eV": -5.8, "upper_mark_eV": -0.8}}, "shares_within_0.3_eV_of_the_valence_band_top_percent": {"Te 5p": 81, "Ag 4d": 15, "Ga 4p": 1, "the rest": 2}, "shares_within_0.3_eV_of_the_conduction_band_bottom_percent": {"Ga 4s": 36, "Te 5p": 31, "Te 5s": 14, "Ga 4p": 9, "Ag 4d": 2, "the rest": 8}, "shares_of_the_highest_filled_state_percent": {"Te 5p": 83, "Ag 4d": 15, "the rest": 2}, "shares_of_the_lowest_empty_state_percent": {"Ga 4s": 39, "Te 5p": 22, "Te 5s": 21, "Ag 4d": 2, "the rest": 16}}, "structure": {"cell": {"a": 4.306, "c": 6.51}, "sites": [["Ag", "1a", 0, 0, 0], ["Ga", "1c", 0.5, 0.5, 0.5], ["Te", "2g", 0, 0.5, 0.262]], "relaxed_in": "r²SCAN+rVV10", "starting_structure": "a calculated one from the Materials Project"}, "ground_state": {"method": "r²SCAN+rVV10", "program": "our DFT code", "energy_above_hull_meV_per_atom": 32, "magnetic_order": "none"}, "notes_on_the_results": {"notes": ["Part of Ga 4p lies far down, among the s bands, which pull its lower mark down to −11.7 eV, and can pull its centre too, which comes out at −5.13 eV, so neither is given as a value.", "At the conduction-band bottom the band is so light that few k-points lie near it, so the shares within 0.3 eV of it may be off by 10 points.", "The remaining notes are on the crystal's structure and ground state.", "The crystal lies 32 meV per atom above another structure of this formula, a measured one (COD 1509354) in space group I-42d."]}, "run_times": {"this_property": ["Our DFT code, r²SCAN+rVV10 single point with density of states (4 atoms, 384 k-points, 1,521-point k-mesh for the density of states): 33 s on 4 vCPUs (AMD EPYC)."]}}